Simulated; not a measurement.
{"formula": "K2PtBr4", "space_group": "P4/mmm", "property": "orbital make-up of the electronic states", "method": {"name": "r²SCAN+rVV10, with Löwdin's projections of the states", "program": "our DFT code", "known_error": "In our tests on 61 crystals, our DFT code and VASP agreed within 0.05 eV on a centre and 1 point on a share nine times in ten, but another choice of orbitals often changes a share by 10 to 60% of itself, and typically moves a centre by 0.1 eV, or by 0.3 for an early metal's d and 0.7 for a metal's p."}, "notes": ["Our DFT code projects the states on free atoms' orbitals, made orthogonal by Löwdin's method, and our own script averages over energy, so counts and shares are approximate.", "A shell's centre is the mean energy of the middle 80% of its filled states, over all its element's atoms, and its marks are the means around their 10% and 90% points. Its count includes its share of the bonds, so a formally empty shell has one too.", "Energies are from the valence-band top, and states are counted down to −12 eV, or −17 for K 3p and Br 4p. A shell may have gaps between its marks, so its centre is a mean and needn't be a level. Weight in a distant band can pull a mark far out, and the centre too.", "The shares of the highest filled and the lowest empty state are means over any states that are degenerate with them. Those within 0.3 eV can differ, since a flatter band nearby can outweigh that state.", "The rest of the states lies in shells that aren't named, such as most elements' outer s, or in no orbital, as between the atoms. Most metals' empty p shells aren't projected on, so their neighbours' counts and shares take in part of that weight.", "These states are calculated without spin–orbit coupling, which would split Br 4p and Pt 5d.", "The remaining notes are on the crystal's structure and ground state.", "In our tests on compounds of Rh, Ir, Pd, Pt or Au with oxygen or a halogen, the gap in r²SCAN+rVV10 was typically 30 to 50% narrower than HSE06's, which may itself be too wide.", "With spin–orbit coupling a gap in r²SCAN+rVV10 is usually too narrow, so it needn't be nearer the real one than the gap without."], "values": {"filled_shells": {"K 3p": {"electrons_per_atom": 6.0, "centre_eV": -12.75, "lower_mark_eV": -12.8, "upper_mark_eV": -12.7}, "Pt 5d": {"electrons_per_atom": 8.8, "centre_eV": -1.57, "lower_mark_eV": -4.4, "upper_mark_eV": -0.2}, "Br 4p": {"electrons_per_atom": 5.5, "centre_eV": -2.44, "lower_mark_eV": -4.4, "upper_mark_eV": -0.8}}, "shares_within_0.3_eV_of_the_valence_band_top_percent": {"Pt 5d": 64, "Br 4p": 33, "the rest": 3}, "shares_within_0.3_eV_of_the_conduction_band_bottom_percent": {"Pt 5d": 46, "Br 4p": 45, "the rest": 9}, "shares_of_the_highest_filled_state_percent": {"Pt 5d": 55, "Br 4p": 45}, "shares_of_the_lowest_empty_state_percent": {"Pt 5d": 46, "Br 4p": 43, "the rest": 10}}, "structure": {"cell": {"a": 7.329, "c": 4.235}, "sites": [["K", "2e", 0, 0.5, 0.5], ["Pt", "1a", 0, 0, 0], ["Br", "4j", 0.2364, 0.2364, 0]], "relaxed_in": "r²SCAN+rVV10", "starting_structure": "a calculated one from the Materials Project"}, "ground_state": {"method": "r²SCAN+rVV10", "program": "our DFT code", "energy_above_hull_meV_per_atom": 36, "magnetic_order": "none"}, "notes_on_the_results": {"notes": ["The highest energy at which K 3p holds most of the states is −12.65 eV, and the next band begins 7.40 eV above that."]}, "run_times": {"this_property": ["Our DFT code, r²SCAN+rVV10 single point with density of states (7 atoms, 96 k-points, 832-point k-mesh for the density of states): 12 s on 16 vCPUs (AMD EPYC)."]}}